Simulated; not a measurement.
{"formula": "InRhO3", "space_group": "Pnma", "property": "effective masses", "method": {"name": "r²SCAN without spin–orbit coupling or phonons, as the bare bands' conductivity masses, averaged over each edge's carriers at 300 K", "program": "The DFT code and BoltzTraP2 26.3.1", "known_error": "We have no test on the edges of a gap that may lie between d levels, whose masses depend strongly on the functional."}, "notes": ["A carrier's mass is the harmonic mean over directions.", "The distance to the next band is the least at one k-point, among the states within 0.1 eV of the edge.", "The remaining notes are on the crystal's structure and ground state.", "A real form can lie above another if it is made at high pressure or temperature. DFT can also misrank two forms, as r²SCAN puts rutile above anatase, and hcp Co above bcc.", "The gap of an oxide of Zn, Cd, In or tetravalent Sn in r²SCAN is often half the real one."], "caution": "Some of these results are doubtful; see the notes after them.", "values": {"electron_mass_mₑ": 0.68, "electron_masses_by_direction_mₑ": {"along b": 0.51, "along c": 0.78, "along a": 0.86}, "electron_density_of_states_mass_mₑ": 0.62, "effective_density_of_conduction_states_at_300_K_per_cm3": 1.2e+19, "conduction_bottom_at": "Γ", "distance_to_the_next_conduction_band_eV": 0.25, "hole_mass_mₑ": 2.4, "hole_masses_by_direction_mₑ": {"along a": 2.1, "along c": 2.1, "along b": 3.0}, "hole_density_of_states_mass_mₑ": 2.7, "effective_density_of_valence_states_at_300_K_per_cm3": 1.1e+20, "valence_top_at": "Γ", "distance_to_the_next_valence_band_eV": 0.0}, "structure": {"cell": {"a": 5.435, "b": 7.729, "c": 5.255}, "sites": [["In", "4c", 0.0646, 0.25, 0.4744], ["Rh", "4a", 0, 0, 0], ["O", "4c", 0.431, 0.25, 0.6374], ["O", "8d", 0.1983, 0.5775, 0.695]], "relaxed_in": "r²SCAN", "starting_structure": "a calculated one from the Materials Project"}, "ground_state": {"method": "r²SCAN", "program": "dft", "energy_above_hull_meV_per_atom": 47, "magnetic_order": "none"}, "notes_on_the_results": {"notes": ["The gap of these bands, 0.92 eV, is well under HSE06's with spin–orbit coupling, 2.18, but HSE06 can overstate the gaps of such compounds, so either may be the nearer.", "The remaining notes are on the crystal's structure and ground state.", "Another structure of this formula, one from the Materials Project in space group P2_1/c, lies 30 meV per atom below the crystal."]}, "run_times": {"this_property": ["r²SCAN single point with band energies, 6 runs (20 atoms, 96 k-points): from 6 s (bands at 54 k-points) to 17 s (bands at 320 k-points) on 16 vCPUs (AMD EPYC), summing to 76 s.", "BoltzTraP2, band interpolation and Boltzmann transport (20 atoms, 7 bands, 607 irreducible k-points): 14 s on 4 vCPUs (AMD EPYC).", "Together these used 21 vCPU-minutes."]}}